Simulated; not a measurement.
{"formula": "YBi", "space_group": "P6_3/mmc", "property": "Bader charges", "method": {"name": "r²SCAN+rVV10, with Bader's analysis of the density", "program": "our DFT code", "known_error": "In our tests on over 100 crystals, our DFT code's and VASP's mean charges of an element differed by 0.01 e in the median, and by about 0.3 e at most, in perchlorates, where our DFT code's match a calculation with all the electrons."}, "notes": ["A Bader charge is not an oxidation state: in a salt it's usually smaller, and in an alloy it also counts how the atoms share the space.", "Our own script averages the atoms' charges, and gives any maximum of the density on a bond between two like atoms of a non-metal or metalloid to those atoms.", "Electrons between the atoms, as in an electride, count as an atom's unless the density has a maximum there.", "The values leave out spin–orbit coupling."], "values": {"mean_charges_e": {"Y": 1.69, "Bi": -1.69}, "mean_basin_volumes_Å3": {"Y": 17.7, "Bi": 46.3}}, "structure": {"cell": {"a": 4.422, "c": 7.563}, "sites": [["Y", "2a", 0, 0, 0], ["Bi", "2c", "1/3", "2/3", 0.25]], "relaxed_in": "r²SCAN+rVV10", "starting_structure": "a calculated one from the Alexandria database"}, "ground_state": {"method": "r²SCAN+rVV10", "program": "our DFT code", "energy_above_hull_meV_per_atom": 65, "magnetic_order": "none"}, "notes_on_the_results": {"notes": ["The remaining notes are on the crystal's structure and ground state.", "The crystal lies 65 meV per atom above another structure of this formula, one from the Materials Project in space group Fm-3m.", "Spin–orbit coupling takes the ground state's density of states at the Fermi level from 0.14 to 0.17 per eV per atom."]}, "run_times": {"this_property": ["Our DFT code, r²SCAN+rVV10 single point with Bader charges (4 atoms, 2,025 k-points): 24 s on 4 vCPUs (Intel Xeon)."]}}